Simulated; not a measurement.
{"material": "amorphous SiO₂/largely crystalline HfO₂ with an oxide layer of 50% Be and 50% Cs", "family": "dipole layers between amorphous silica and largely crystalline hafnia", "design": {"dopant": "Cs", "codopant": "Be", "share": 50}, "added_cations_1e14_per_cm2": {"Be": 3.63, "Cs": 3.63}, "method": "Learned potentials made this structure. NEP89 quenched the two films, and PET-MAD relaxed them, and then, with every mass set to 25 u, melted the middle of the stack at 5000 K, held it at 3200 K for 4.5 ps, cooled it to 1400 K in 9 ps and then to 100 K, and relaxed it. r²SCAN at 500 eV (PAW, Γ point, dipole correction) then relaxed it for up to 12 steps, towards 0.12 eV/Å. Atoms tagged 0 stayed where the potentials put them, and those tagged 2 moved as one body. The undoped stacks' and crystalline oxides' values were calculated beforehand in the DFT code, with the same PAW files. A threshold shift is the vacuum step of a blank, which is the same stack with a layer of HfO₂, less this stack's.", "check_against_measurements": "This method missed its check: for six elements, differences between mean shifts were 0.32 V off, where 0.25 was allowed and predicting no change gives 0.44. That supports a large change's direction, and not its size. The other quantities are unchecked. No measured shift was compared for Be. No measured shift was compared for Cs.", "limits": "There is no silicon channel, gate metal or fixed charge, and the layer was put at the interface by hand. The potentials have no explicit long-range electrostatics. PET-MAD's energies favour large dipoles more than r²SCAN's do, so it probably exaggerates differences between layers. The slab's free faces can set its gap. The melt's height is fixed by an assumed volume for each oxide, which the added thickness mostly repeats.", "note": "This is one small glass. Its step scatters from glass to glass by 0.6 to 1.2 V, depending on the layer, so only the mean of many is a prediction. A state's shares are as the DFT code divides it among the atoms, and another division would give other shares.", "zero_of_the_shifts": "The blank only adds HfO₂ to HfO₂, which should shift nothing, yet its vacuum step lies 0.26 ± 0.05 V from that of the stack with no layer, for an unknown cause. So the zero of these shifts is unsure by about that much, and those from the blank were mostly more negative than the measured ones.", "threshold_shift_of_all_cells_V": {"mean": -1.373, "standard_error": 0.101, "cells": 124, "mean_from_the_stack_with_no_layer": -1.105}, "r2SCAN": {"vacuum_step_hafnia_less_silica_eV": -0.187, "slab_gap_eV": 3.934, "highest_filled_state_shares": {"Si": 0.0, "O": 0.94, "Hf": 0.04, "Cs": 0.01, "Be": 0.01}, "lowest_empty_state_shares": {"Si": 0.13, "O": 0.6, "Hf": 0.12, "Cs": 0.13, "Be": 0.02}, "threshold_shift_V": -1.725, "largest_force_left_eV_per_angstrom": 0.104, "dopants": {"Be": {"effective_coordination_number": 3.14, "oxygen_bond_angstrom": 1.562, "share_of_its_oxygens_on_Si": 0.42, "share_of_its_oxygens_on_Hf": 0.67}, "Cs": {"effective_coordination_number": 5.7, "oxygen_bond_angstrom": 3.072, "share_of_its_oxygens_on_Si": 0.52, "share_of_its_oxygens_on_Hf": 0.65}}, "Si_O_Si_bridges": 44, "oxygens_on_one_Si": 8, "O_O_bonds": 0}, "structure_from_the_learned_potentials": {"cell_angstrom": [10.5, 10.5, 29.0], "elements": "Si Si O O O O Si Si O Si Si Si O O Si O O O O O Si Si Si O Si Si O O Si Si O Si O O O O O Si Si O O O O O O O O O O O Si O Si O O O Si O O O Si O O O O O O O O Si Si O O O O O O O O Hf Hf O Hf Hf O O Hf O O Hf Hf O O O Hf O O O O O O O Hf O O Hf Hf Hf Hf O O Hf Hf O O O Hf Hf O O O O O O Hf O O Hf Hf O O O O Hf O O Hf O O O Hf O Hf O Cs Cs O Be O O Be O Cs Cs Be O O Be", "tags": "01010001011101111101010101100000111011110001101110110101101000011001101012222211222222211221121212121111111222211221222111212212121221111122111111111111111111", "positions_angstrom": [[0.085, 1.847, 6.213], [1.064, 8.209, 9.251], [5.733, 1.923, 8.875], [1.648, 3.787, 11.499], [9.48, 2.924, 5.582], [9.494, 8.159, 6.153], [8.336, 3.964, 6.208], [1.305, 10.336, 11.586], [6.788, 7.422, 5.923], [2.834, 2.719, 11.098], [6.974, 1.986, 9.989], [4.62, 3.059, 13.491], [6.843, 3.628, 5.634], [1.605, 9.402, 12.919], [4.934, 7.909, 11.213], [8.029, 9.81, 12.855], [4.993, 6.46, 11.941], [8.459, 8.965, 10.316], [8.656, 5.58, 6.104], [3.376, 7.993, 14.496], [0.212, 9.227, 6.504], [0.02, 3.767, 11.401], [4.4, 2.756, 8.48], [9.55, 5.042, 11.693], [8.275, 7.118, 6.585], [8.69, 7.471, 9.689], [2.294, 1.166, 11.339], [4.267, 8.167, 5.141], [3.259, 9.254, 5.892], [3.869, 7.798, 8.26], [1.657, 8.867, 5.78], [5.261, 3.991, 5.895], [10.351, 0.434, 11.942], [7.824, 6.286, 10.425], [6.882, 10.477, 15.217], [4.216, 2.88, 5.27], [3.817, 8.798, 11.952], [10.192, 1.404, 13.288], [5.773, 5.87, 13.243], [3.368, 3.155, 9.644], [1.594, 2.156, 5.664], [10.28, 0.24, 6.017], [2.362, 7.375, 8.688], [4.711, 7.854, 9.627], [3.529, 0.097, 13.983], [8.092, 7.309, 8.205], [8.349, 1.589, 9.243], [10.009, 2.858, 12.608], [7.298, 3.517, 10.686], [3.715, 9.208, 7.462], [7.939, 4.938, 11.32], [6.287, 8.659, 11.483], [5.203, 6.975, 5.82], [7.197, 5.237, 12.734], [8.313, 3.641, 7.789], [8.942, 1.256, 14.249], [7.461, 9.739, 11.382], [0.012, 2.103, 7.814], [10.326, 7.241, 9.722], [4.516, 6.73, 7.26], [3.172, 1.799, 5.941], [5.078, 5.465, 5.195], [3.427, 1.845, 7.552], [1.456, 9.288, 10.39], [10.125, 3.431, 9.882], [3.462, 0.288, 5.384], [4.916, 3.97, 7.507], [4.194, 2.924, 11.933], [5.812, 2.058, 13.864], [9.313, 2.744, 8.682], [3.138, 9.101, 13.374], [0.502, 9.185, 8.122], [1.051, 1.343, 14.134], [4.364, 4.217, 22.046], [1.887, 2.462, 23.804], [4.696, 5.966, 23.857], [9.946, 2.459, 23.858], [1.888, 5.964, 23.804], [3.074, 7.732, 18.226], [7.325, 4.306, 19.658], [3.253, 9.463, 22.33], [7.136, 9.465, 23.802], [5.841, 7.712, 23.432], [0.59, 4.209, 23.433], [4.364, 0.714, 22.047], [1.836, 7.714, 21.845], [0.589, 7.71, 23.432], [5.825, 9.238, 19.895], [5.93, 5.979, 19.731], [0.592, 0.71, 23.433], [8.504, 9.462, 22.33], [5.114, 0.948, 19.09], [6.084, 6.937, 14.421], [9.616, 0.711, 22.046], [4.007, 2.484, 18.393], [7.086, 7.71, 21.845], [4.503, 9.645, 16.493], [1.887, 9.462, 23.804], [8.325, 9.517, 20.198], [7.138, 5.965, 23.805], [8.334, 5.953, 20.279], [3.014, 9.475, 20.212], [4.364, 5.83, 18.507], [5.575, 7.683, 17.87], [2.908, 2.485, 20.206], [1.746, 7.679, 19.732], [1.59, 4.378, 19.781], [3.253, 5.966, 22.331], [5.839, 0.713, 23.433], [4.695, 9.463, 23.857], [7.134, 2.462, 23.802], [4.306, 9.483, 18.627], [5.04, 0.765, 15.306], [9.947, 5.96, 23.855], [1.836, 4.213, 21.847], [4.257, 5.876, 16.473], [8.503, 2.46, 22.332], [8.504, 5.961, 22.33], [4.693, 2.466, 23.859], [8.423, 7.75, 18.216], [0.372, 2.82, 19.776], [0.641, 9.278, 19.185], [9.614, 4.209, 22.047], [8.037, 2.319, 20.197], [3.254, 2.465, 22.33], [7.086, 0.712, 21.846], [10.008, 0.992, 18.639], [5.838, 4.214, 23.434], [9.306, 9.524, 18.309], [7.084, 4.214, 21.848], [0.679, 6.067, 19.321], [1.836, 0.715, 21.846], [9.615, 7.712, 22.043], [4.873, 7.602, 15.921], [9.161, 9.567, 16.312], [3.123, 5.952, 20.215], [6.936, 0.542, 19.759], [4.767, 2.134, 16.58], [4.365, 7.715, 22.044], [9.946, 9.46, 23.857], [1.333, 0.894, 19.664], [2.836, 4.244, 18.181], [7.109, 7.602, 19.634], [2.628, 0.816, 18.168], [9.114, 7.528, 14.147], [7.62, 3.569, 15.738], [8.68, 3.754, 18.338], [9.44, 2.508, 19.038], [4.928, 4.619, 13.823], [5.491, 3.866, 18.669], [7.832, 10.276, 16.412], [6.824, 0.71, 10.984], [1.766, 4.731, 15.502], [1.414, 9.648, 16.134], [7.854, 0.252, 14.018], [7.525, 0.185, 17.875], [3.32, 2.601, 14.333], [2.525, 1.373, 13.997]]}, "structure_after_r2SCAN": {"cell_angstrom": [10.5, 10.5, 29.0], "elements": "Si Si O O O O Si Si O Si Si Si O O Si O O O O O Si Si Si O Si Si O O Si Si O Si O O O O O Si Si O O O O O O O O O O O Si O Si O O O Si O O O Si O O O O O O O O Si Si O O O O O O O O Hf Hf O Hf Hf O O Hf O O Hf Hf O O O Hf O O O O O O O Hf O O Hf Hf Hf Hf O O Hf Hf O O O Hf Hf O O O O O O Hf O O Hf Hf O O O O Hf O O Hf O O O Hf O Hf O Cs Cs O Be O O Be O Cs Cs Be O O Be", "tags": "01010001011101111101010101100000111011110001101110110101101000011001101012222211222222211221121212121111111222211221222111212212121221111122111111111111111111", "positions_angstrom": [[0.085, 1.847, 6.213], [1.046, 8.166, 9.238], [5.733, 1.923, 8.875], [1.635, 3.623, 11.535], [9.48, 2.924, 5.582], [9.494, 8.159, 6.153], [8.336, 3.964, 6.208], [1.29, 10.2, 11.645], [6.788, 7.422, 5.923], [2.831, 2.562, 11.129], [6.979, 1.925, 9.988], [4.594, 2.835, 13.578], [6.843, 3.628, 5.634], [1.604, 9.268, 12.977], [4.918, 7.809, 11.261], [7.916, 9.766, 12.92], [4.98, 6.341, 11.966], [8.487, 8.863, 10.393], [8.656, 5.58, 6.104], [3.292, 7.813, 14.604], [0.212, 9.227, 6.504], [0.009, 3.649, 11.426], [4.4, 2.756, 8.48], [9.571, 4.937, 11.778], [8.275, 7.118, 6.585], [8.698, 7.398, 9.697], [2.244, 1.022, 11.299], [4.267, 8.167, 5.141], [3.259, 9.254, 5.892], [3.869, 7.798, 8.26], [1.657, 8.867, 5.78], [5.261, 3.991, 5.895], [10.315, 0.238, 12.012], [7.884, 6.165, 10.401], [6.98, 10.296, 15.408], [4.216, 2.88, 5.27], [3.851, 8.687, 12.084], [10.171, 1.268, 13.312], [5.75, 5.709, 13.263], [3.402, 3.082, 9.702], [1.594, 2.156, 5.664], [10.28, 0.24, 6.017], [2.362, 7.375, 8.688], [4.656, 7.817, 9.667], [3.503, -0.067, 14.137], [8.092, 7.309, 8.205], [8.357, 1.572, 9.222], [9.925, 2.666, 12.536], [7.306, 3.439, 10.718], [3.715, 9.208, 7.462], [7.967, 4.852, 11.348], [6.297, 8.534, 11.471], [5.203, 6.975, 5.82], [7.214, 5.193, 12.743], [8.313, 3.641, 7.789], [8.978, 1.117, 14.345], [7.441, 9.654, 11.415], [0.012, 2.103, 7.814], [10.326, 7.157, 9.65], [4.516, 6.73, 7.26], [3.172, 1.799, 5.941], [5.078, 5.465, 5.195], [3.427, 1.845, 7.552], [1.418, 9.151, 10.449], [10.113, 3.437, 9.88], [3.462, 0.288, 5.384], [4.916, 3.97, 7.507], [4.171, 2.658, 12.013], [5.735, 1.791, 14.015], [9.313, 2.744, 8.682], [3.111, 8.944, 13.49], [0.502, 9.185, 8.122], [1.06, 1.254, 14.106], [4.365, 3.75, 22.268], [1.888, 1.994, 24.026], [4.697, 5.499, 24.08], [9.947, 1.992, 24.08], [1.889, 5.497, 24.026], [3.054, 7.302, 18.411], [7.317, 3.839, 19.865], [3.254, 8.996, 22.553], [7.137, 8.998, 24.024], [5.842, 7.245, 23.654], [0.591, 3.742, 23.655], [4.365, 0.247, 22.269], [1.837, 7.247, 22.067], [0.59, 7.243, 23.654], [5.825, 8.78, 20.069], [5.932, 5.546, 19.823], [0.593, 0.242, 23.656], [8.505, 8.995, 22.552], [5.145, 0.518, 19.285], [5.984, 6.722, 14.509], [9.617, 0.244, 22.268], [4.019, 2.052, 18.614], [7.088, 7.243, 22.067], [4.506, 9.305, 16.644], [1.888, 8.994, 24.026], [8.336, 9.052, 20.409], [7.139, 5.498, 24.027], [8.316, 5.486, 20.492], [3.034, 9.008, 20.426], [4.33, 5.435, 18.645], [5.523, 7.286, 17.973], [2.918, 2.037, 20.419], [1.758, 7.23, 19.951], [1.614, 3.926, 20.004], [3.254, 5.499, 22.553], [5.84, 0.245, 23.655], [4.696, 8.995, 24.08], [7.135, 1.994, 24.024], [4.301, 9.064, 18.815], [5.074, 0.416, 15.472], [9.948, 5.493, 24.078], [1.837, 3.746, 22.07], [4.164, 5.512, 16.591], [8.504, 1.992, 22.554], [8.505, 5.494, 22.552], [4.694, 1.999, 24.081], [8.421, 7.294, 18.413], [0.381, 2.382, 19.967], [0.644, 8.816, 19.396], [9.615, 3.741, 22.269], [8.069, 1.853, 20.418], [3.255, 1.998, 22.552], [7.087, 0.245, 22.068], [10.035, 0.531, 18.856], [5.84, 3.747, 23.656], [9.313, 9.062, 18.506], [7.085, 3.747, 22.07], [0.697, 5.61, 19.553], [1.837, 0.248, 22.068], [9.616, 7.244, 22.266], [4.764, 7.257, 16.057], [9.183, 9.18, 16.5], [3.154, 5.516, 20.41], [6.952, 0.079, 19.978], [4.649, 1.741, 16.732], [4.366, 7.247, 22.266], [9.947, 8.993, 24.079], [1.341, 0.441, 19.9], [2.85, 3.809, 18.384], [7.132, 7.145, 19.851], [2.651, 0.352, 18.419], [9.111, 7.416, 14.136], [7.42, 3.433, 15.973], [8.64, 3.264, 18.53], [9.433, 2.044, 19.261], [4.983, 4.397, 13.794], [5.508, 3.404, 18.848], [7.884, 9.948, 16.611], [6.83, 0.609, 10.931], [1.593, 4.418, 15.775], [1.355, 9.66, 16.242], [7.849, 0.145, 14.148], [7.552, -0.249, 18.092], [3.258, 2.526, 14.415], [2.536, 1.25, 14.114]]}, "run_times": ["melt and quench of 2 cells with the learned potential PET-MAD, 64 runs (158 atoms): 2,095 to 4,221 s each on 4 vCPUs (AMD EPYC, Intel Xeon).", "r²SCAN relaxation, 125 runs (158 atoms): 93 to 1,151 s each on 16 vCPUs (AMD EPYC, Intel Xeon).", "HSE06 single point, 4 runs (158 atoms): 336 to 896 s each on 16 vCPUs (AMD EPYC, Intel Xeon)."]}